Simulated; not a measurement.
{"property": "adsorption energy", "adsorbate": "N", "adsorbate_name": "nitrogen atom", "adsorbate_formula": "N", "surface": "dried amorphous SiO₂, with strained, exposed Si and 1.4 free OH per nm²", "series": ["Adsorption of single atoms on dried amorphous SiO₂, with strained, exposed Si and 1.4 free OH per nm², changing the element", "Adsorption of NHx on dried amorphous SiO₂, with strained, exposed Si and 1.4 free OH per nm², changing the number of H", "Adsorption of N on amorphous SiO₂, changing how the surface is ended"], "definition": "The energy of the slab with one adsorbate, less those of the relaxed clean slab and the free adsorbate, so that a negative one means binding. It has no zero-point, thermal or spin–orbit term.", "method": "Plane-wave PAW DFT, with a dipole correction and Gaussian smearing of 0.01 eV, extrapolated to none. r²SCAN+rVV10 relaxed the slabs at a cutoff of 570 eV with the Γ point. rev-vdW-DF2, RPBE-D3, HSE06-D3 and ωB97M-V are self-consistent single points on those structures, at 510 eV (570 for ωB97M-V). D3 is the dftd3 library's, with zero damping for RPBE and Becke–Johnson damping for HSE06. The free adsorbate is in a box, at Γ. The DFT code's cutoffs are the middle of a smooth edge, and its single points have its search for lower electronic states. Its runs with the adsorbate are spin-polarised, with the total moment held.", "slab": "The slab was cut from a glass that the learned potential PET-MAD-S 1.6 quenched from the melt, and that r²SCAN+rVV10 relaxed to zero stress. Its lower part is held, and the cut bonds there are capped with H or OH. That potential chose which silanols to condense, and annealed the top, and r²SCAN+rVV10 then chose among several forms. Its cell has 58 O, 29 Si and 8 H, and one adsorbate on one side, which is 0.69 per nm².", "search": "The learned potential PET-MAD with D3 proposed poses from 64 starts and 8 further moves. DFT took a few steps in 20 trials, starting with 1 or 3 unpaired electrons, and went on to relax 4. The search didn't look for reactions with the surface or for sites beneath it, which may lie lower. Starts were put in contact, so a barrier may lie between the gas and a structure here.", "known_errors": "Against 14 measured energies of small molecules on hydroxylated silica, r²SCAN+rVV10 failed our check. It missed them by 0.51 eV on average (95% of their mean), mostly binding too strongly, and changes between like cases by 0.30 eV (326%). The other methods' errors in the energies were 83% in rev-vdW-DF2, 78% in RPBE-D3, 101% in HSE06-D3 and 93% in ωB97M-V. All but one of those cases set a powder against the best site of a small patch of glass, which has deep hollows and strained Si. They leave out additions across a Si–O bond, by a rule made after the first results. On quartz, the one crystal, r²SCAN+rVV10's error was 5%. None of those adsorbates was a radical or a reactive fragment. In 76 adsorptions of molecules on silicon and, less often, its oxide and nitride, mostly weak ones, the mean differences from our values corrected to CCSD(T) were 8% (0.05 eV) for r²SCAN+rVV10, 10% for rev-vdW-DF2, 12% for ωB97M-V, 15% for RPBE-D3 and 17% for HSE06-D3. In 70 random cases, two searches that were at least as thorough as this one differed by over 0.05 eV in five (by up to 1.2 eV, or about 50%), and in a sixth only one of them found a minimum with the molecule whole. So a lower structure is missed in a few per cent or more. In 25 cases, 1.3 to 2 times the area moved the energy by 0.02 eV on average (1%), and 0.19 at most. In 27 cases on nine crystalline faces, a slab half as thick again moved it by 0.01 eV on average (1%) and 0.08 at most, but on rutile TiO₂(110) the thickness moved it by up to 0.3 eV (12%). ", "notes": ["This is one patch of 1.5 nm² of one glass, whose sites differ from each other and from other patches'. It has strained small rings, and hollows about 5 Å deep. Its two silanols are a vicinal pair, with no hydrogen bond. One top Si is strongly flattened, and may be unusually reactive.", "The energies here count from a higher, metastable form."], "adsorption_energy_eV": {"r²SCAN+rVV10": -1.75, "rev-vdW-DF2": -2.02, "RPBE-D3": -1.9, "HSE06-D3": -1.84, "ωB97M-V": -1.64}, "the_same_from_half_of_N2_eV": {"r²SCAN+rVV10": 3.05, "rev-vdW-DF2": 3.14, "RPBE-D3": 3.16, "HSE06-D3": 3.07, "ωB97M-V": 3.37}, "in_r²SCAN+rVV10": {"geometry": {"about": "A bond here is a distance within 0.4 Å of the sum of two covalent radii, or 0.3 Å with H.", "binding": "It is bonded to 1 O and 1 Si of the surface. Within the slab 1 Si–O bond opened.", "bonds_to_the_surface": {"adsorbate N to surface Si (which had bonds to 4 O)": {"ang": [1.78], "bond_index_ICOBI": [0.77]}, "adsorbate N to surface O (which had bonds to 2 Si)": {"ang": [1.4], "bond_index_ICOBI": [1.21]}}, "height_of_its_lowest_N_over_the_outermost_O_ang": -0.03, "largest_move_in_the_slab_but_for_H_ang": {"O": 0.69}, "shortest_distance_to_its_periodic_images_ang": 12.04}, "parts_of_the_energy_eV": {"straining_the_slab": 2.94, "joining_the_two_in_those_shapes": -4.69}, "rVV10's_term_within_the_whole_eV": -0.06, "bader_charges_e": {"net_on_the_adsorbate's_atoms": -0.64, "at_its_closest_bonds_before_and_after": {"surface Si (which had bonds to 4 O)": [3.33, 3.28], "surface O (which had bonds to 2 Si)": [-1.66, -0.99]}}, "shift_of_the_vacuum_level_on_adsorption_eV": 0.07, "moments_muB": {"free_adsorbate": 3.0, "clean_slab": 0.0, "slab_with_the_adsorbate": 1.0, "of_which_on_the_adsorbate_by_hirshfeld": 0.71}, "vibrations": {"about": "Harmonic and unscaled. The slab is fixed but for atoms bonded to the adsorbate (unless 6.5 or more times as heavy as their partner), so some modes are partly the slab's. The zero-point change is with all of it fixed. The adsorbed list has only modes with over 12% of their kinetic energy on the adsorbate. Modes against the surface are rough, and those under 100 cm⁻¹ aren't listed.", "adsorbed_per_cm": [1039], "change_of_zero_point_energy_on_adsorption_eV": 0.1}, "other_relaxed_structures": [{"binding": "It is bonded to 1 O and 1 Si of the surface. Within the slab 1 Si–O bond opened.", "closest_bonds": ["adsorbate N to surface Si (which had bonds to 4 O), 1.78 Å", "adsorbate N to surface O (which had bonds to 2 Si), 1.40 Å"], "energy_from_the_same_zero_eV": -1.7}, {"binding": "It has become NO (with O from the slab, bonded to the surface's Si). Within the slab 2 Si–O bonds opened.", "energy_from_the_same_zero_eV": -1.1}], "structure": {"about": "In Å, from the slab's nearest atom, with z along the outward normal.", "cell_ang": [[12.048, 0.0, 0.0], [-0.184, 12.041, 0.0], [0.0, 0.0, 27.0]], "adsorbate": ["N -1.19 -0.56 0.48"], "nearest_atoms_of_the_slab": ["O 0.00 0.00 0.00", "Si -1.10 -2.11 -0.39", "H -1.92 1.79 0.70", "O -1.29 -1.54 -1.91", "Si -0.10 1.60 -0.52", "O 0.28 -2.91 0.00", "O -1.25 2.36 0.30", "O -2.32 -3.20 -0.28", "O -0.37 1.55 -2.12", "O 1.33 2.28 -0.23"]}}, "orbital_levels_from_the_vacuum_eV": {"about": "A thin slab's edges differ from a thick crystal's, and may be those of either face. An empty level within 1.2 eV of the vacuum is left out.", "r²SCAN+rVV10": {"clean_slab_over_the_whole_zone": {"highest_filled": -8.0, "lowest_empty": -2.19}, "free_adsorbate": {"highest_filled": -8.85, "lowest_empty": -3.11}, "with_the_adsorbate_on_the_mesh": {"highest_filled": -7.04, "lowest_empty": -4.34, "shares_of_those_on_the_adsorbate": [0.53, 0.69]}}, "HSE06": {"clean_slab_over_the_whole_zone": {"highest_filled": -8.93, "lowest_empty": -2.01}, "free_adsorbate": {"highest_filled": -9.79, "lowest_empty": -2.74}, "with_the_adsorbate_on_the_mesh": {"highest_filled": -7.94, "lowest_empty": -3.89, "shares_of_those_on_the_adsorbate": [0.53, 0.69]}}}, "runs_below": "They are those on the slab with its adsorbate, and any that ran out of memory. The references' had like inputs, and are left out with their warnings. The first steps were stopped after six on purpose, which the DFT code can call a failure.", "run_times": ["search for poses with the learned potential PET-MAD-S 1.6.0 and D3 (96 atoms): 608 s on 16 vCPUs (AMD EPYC).", "r²SCAN+rVV10 first steps from several poses in the DFT code, 5 runs (96 atoms): 446 to 594 s each on 8 vCPUs (AMD EPYC, Intel Xeon).", "r²SCAN+rVV10 relaxation, 4 runs (96 atoms): 95 to 215 s each on 8 vCPUs (AMD EPYC).", "r²SCAN+rVV10 forces at displaced structures, for vibrations, in the DFT code (96 atoms): 1,065 s on 8 vCPUs (AMD EPYC).", "r²SCAN+rVV10 single point, 3 runs (96 atoms): 139 to 220 s each on 8 vCPUs (AMD EPYC).", "rev-vdW-DF2 and RPBE single points (96 atoms): 103 s on 8 vCPUs (AMD EPYC).", "HSE06 single point (96 atoms): 20 s on one H200.", "ωB97M-V single point (96 atoms): 45 s on one H200."]}